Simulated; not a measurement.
{"formula": "CaFeOS", "space_group": "P6_3mc", "property": "dielectric response", "method": {"name": "r²SCAN finite displacements for the vibrations and the Born charges, by forces and Berry phases, and HSE06 perturbation theory for the electronic permittivity, at 0 K, in its magnetic order and averaged over that order's domains", "program": "dft", "known_error": "In our tests of this method on magnetic insulators in which HSE06 gave a value, most of them with a U, the electronic permittivity was typically 5% from the measured one (12 crystals, whose mean errors reached 10%), and the static one typically 7% (15, many measured at room temperature, whose mean errors reached 21%)."}, "notes": ["Perturbation theory here doesn't take r²SCAN with spin, so the electronic permittivity is HSE06's, on the same structure.", "The indices and the reflectance, at normal incidence, hold well below the gap and above the vibrations, and the polarisability is by Clausius and Mossotti's relation. A single permittivity is a mean over directions, and the single index and the reflectance follow from the mean electronic permittivity. The principal indices are listed lowest first, and the birefringence is their spread.", "Tensors have x along a and y in the plane of a and b, and a Born tensor is that of the atom at its site's listed position, with a row for each direction of the field.", "The listed frequencies are harmonic, at Γ and transverse, with each degenerate set given once. Stability away from Γ wasn't calculated.", "The static permittivity is for a cell that keeps its shape, so it leaves out any part from a piezoelectric strain.", "The remaining notes are on the crystal's structure and ground state.", "r²SCAN can choose the wrong magnetic order, or give one to a crystal that really has none.", "r²SCAN puts the magnetic metals Cr, Fe and Co too low in energy beside many of their compounds, so this crystal's energy above the hull may be too high."], "caution": "Some of these results are doubtful; see the notes after them.", "structure": {"cell": {"a": 3.753, "c": 11.154}, "sites": [["Ca", "2b", "1/3", "2/3", 0], ["Fe", "2a", 0, 0, 0.2342], ["O", "2a", 0, 0, 0.0678], ["S", "2b", "1/3", "2/3", 0.3164]], "relaxed_in": "r²SCAN", "starting_structure": "a measured one from the Crystallography Open Database"}, "values": {"static_permittivity": 11.2, "electronic_permittivity": 5.04, "ionic_permittivity": 6.11, "refractive_index": 2.24, "principal_refractive_indices": [2.048, 2.337, 2.337], "birefringence": 0.289, "reflectance_below_the_gap": 0.147, "electronic_polarisability_Å3_per_formula_unit": 9.32, "static_permittivity_tensor": [[11.2, 0, 0], [0, 11.2, 0], [0, 0, 11.1]], "electronic_permittivity_tensor": [[5.46, 0, 0], [0, 5.46, 0], [0, 0, 4.2]], "born_charges_e": [{"site": "Ca", "mean": 2.58, "tensor": [[2.46, 0, 0], [0, 2.46, 0], [0, 0, 2.83]]}, {"site": "Fe", "mean": 2.06, "tensor": [[2.19, 0, 0], [0, 2.19, 0], [0, 0, 1.79]]}, {"site": "O", "mean": -2.58, "tensor": [[-2.28, 0, 0], [0, -2.28, 0], [0, 0, -3.18]]}, {"site": "S", "mean": -2.06, "tensor": [[-2.37, 0, 0], [0, -2.37, 0], [0, 0, -1.45]]}], "infrared_active_frequencies_cm-1": [125, 203, 262, 276, 342, 585], "permittivity_that_each_adds": [0.0, 1.83, 0.0, 2.25, 1.58, 0.45], "other_optical_frequencies_cm-1": [78, 97, 139, 175, 277, 304, 346, 669], "highest_polar_longitudinal_frequency_cm-1": 684}, "ground_state": {"method": "r²SCAN", "program": "dft", "energy_above_hull_meV_per_atom": 44, "magnetic_order": "antiferromagnetic"}, "notes_on_the_results": {"notes": ["Of the 6.11 that the ions add to the mean permittivity, 2.25 comes from the vibration at 276 cm⁻¹ (kinetic energy 69% S and 29% Fe), 1.83 from that at 203 cm⁻¹ (61% Ca and 35% S) and 1.58 from that at 342 cm⁻¹ (75% O and 24% Ca). The polar vibrations' mean frequency, weighted by what each adds and taken over inverse squares, is 262 cm⁻¹.", "The lowest optical vibration's kinetic energy is 66% Fe and 29% S, and the highest one's 84% O and 13% Fe.", "Where the gap without exact exchange is narrow or closed, as it is here, HSE06's electronic permittivity can be far off.", "Whether it has a gap depends on its magnetic state, since it is a metal in at least one other that was tried.", "For comparison, the crystal was relaxed again and calculated wholly in PBEsol, with a U of 3.5 eV on Fe. Its volume there is the same. Its gap on the k-mesh is then 1.97 eV. That gives a mean electronic permittivity of 5.82 and a static one of 11.8, with the lowest vibration at 71 cm⁻¹. That relaxation, and any run in PBEsol with phonons or Berry phases, count in this record's times, but not in its values.", "The remaining notes are on the crystal's structure and ground state.", "In its magnetic order, a distortion shifts atoms by up to 0.08 Å, which is averaged out in the structure that is given.", "Without a U, the gap in r²SCAN of a compound with moments on an open d shell can be several times too narrow."]}, "run_times": {"this_property": ["r²SCAN finite-difference Γ-point phonons with their ground state (16 atoms, 96 k-points, spin-polarised): 24 min on 16 vCPUs (AMD EPYC).", "r²SCAN single point with Berry-phase polarisation, 17 runs (16 atoms, 240 k-points, spin-polarised): 1.9 to 4.6 min each on 16 vCPUs (AMD EPYC), summing to 52 min.", "HSE06 single point (16 atoms, 30 k-points, spin-polarised): 51 s on 16 vCPUs (AMD EPYC).", "HSE06 DFPT permittivity and Born charges with their ground state (16 atoms, 30 k-points, spin-polarised): 36 min on 32 vCPUs (AMD EPYC).", "PBEsol+U single point, 5 runs (16 atoms, spin-polarised): from 10 s (24 k-points, light settings) to 26 s (150 k-points) on 4 vCPUs (AMD EPYC), summing to 83 s.", "PBEsol+U search for the lowest filling of the orbitals, 2 runs (16 atoms, 18 k-points, spin-polarised, light settings): 19 to 27 s each on 4 vCPUs (AMD EPYC).", "PBEsol+U relaxation (16 atoms, 36 k-points, spin-polarised, 7 steps): 27 s on 4 vCPUs (AMD EPYC).", "PBEsol+U single point with band energies, 3 runs (16 atoms, 150 k-points, spin-polarised): from 20 s (bands at 20 k-points) to 34 s (bands at 79 k-points) on 16 vCPUs (AMD EPYC), summing to 77 s.", "PBEsol+U DFPT Γ-point phonons, permittivity and Born charges with their ground state (16 atoms, 60 k-points, 240-point k-mesh for the field's response in a reduced basis, spin-polarised): 24 min on 16 vCPUs (AMD EPYC).", "Together these used 47 vCPU-hours."]}}